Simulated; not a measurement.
{"property": "core-level binding energies and their shifts (XPS)", "surface": "Mo(110), with half a layer of O in threefold hollows (2×1)", "species": "MeSO3H (methanesulfonic acid), after a reaction on the surface. It is split into CH3O3S (bonded to the surface's Mo) and H (bonded to the surface's O). Within the adsorbate 1 O–H bond opened.", "structure_from": "r²SCAN+rVV10 in our DFT code relaxed it, after a search with a learned potential. That search was for the whole adsorbate and met this product on the way, so other products may lie lower, and the barrier to it wasn't calculated. In that functional it lies at -2.02 eV from the clean slab and the free adsorbate.", "series": ["Core levels of the products of the adsorption of MeSO3H on metals with adsorbed O, changing the metal, with its usual cover of O", "Core levels of the products of the adsorption of MeSO3H on the metals, nitrides and oxides that meet in selective deposition, changing the surface"], "slab": "The slab was cut from the bulk crystal, with 4 atomic layers. The lowest 2 are held at the bulk's places. Here its cell has 64 Mo, 11 O, C, S and 4 H in all, on 1.12 nm², which makes 0.89 of the added species per nm². The pattern of O is borrowed from W(110).", "definition": "A binding energy is the energy that takes one electron out of that atom's core shell, with the other electrons relaxed and the nuclei held, as in the main line of an X-ray photoelectron spectrum (XPS). It counts from the Fermi level. For a shift from a gas, the clean face's work function is added. A shift is this line less the other, so that a positive one is a higher binding energy. Its initial-state part is the change in the depth of the shell's Kohn–Sham level without a hole, and its final-state part is the rest, which is negative where the hole is better screened. Satellites, multiplets and vibrations are left out.", "method": "Plane-wave PAW DFT in VASP 6.6.1, in r²SCAN, RPBE and PBEsol, all on that one structure, with a cutoff of 450 eV, real-space projectors, Gaussian smearing of 0.15 eV, a Γ-centred 3×3 mesh, and the Coulomb kernel cut off across the vacuum. The PAW files are Mo_sv, O, C, S_GW and H. Each energy is the difference of two self-consistent total energies, with and without the hole (ΔSCF). The hole is spherical and has no spin, and the rest of the core is frozen. The runs have no spin. The electron goes to the Fermi level. Our own classical correction, for a charge and its mirror image with the calculated dipole, takes out the repulsion of the hole's periodic images. Charges are Bader's, from critic2, and count the hole's own. They're only a rough guide to a shift, since a hole makes its atom's basin swell, and the border between two atoms of one element moves easily. So a species' gain of Bader electrons overstates what the hole draws from the slab, most of all where its atom is bonded to the surface. A bond here is a distance within about 0.4 Å of the sum of two covalent radii.", "scale": "The calculation gives only differences, so each functional is made to match one measured line of each element, which no shift depends on: O 1s at 539.9 eV in H2O gas (as given by Ozaki et al., 2016); S 2p3/2 at 170.2 eV in H2S gas (as given by Jolly, 1980); C 1s at 290.84 eV in CH4 gas (as given by Wang and Chong, 2025); Mo 3d5/2 at 227.9 eV from the Fermi level in molybdenum (as given by the X-Ray Data Booklet).", "known_errors": "Our lab check was on faces of metals, clean and with atoms or small molecules. r²SCAN missed 19 measured shifts of the substrate's own top atoms by 0.07 eV on average, or 20% of their mean size (RPBE by 0.06 eV and PBEsol by 0.06 eV), and by 0.1 at most, and had the right sign in 15 of the 15 of 0.2 eV or more. It missed 34 binding energies by 0.20 eV on average, or 0.05% (RPBE by 0.26 eV and PBEsol by 0.27 eV), and by 0.7 at most. In a change of those from one species or surface to another it missed by 0.29 eV, or 23% of the changes' mean size. That met our own marks. It had no case like this one, with such a species on this sort of substrate, so these values' errors may be larger. On the molecules by which we chose the PAW files, r²SCAN's shifts differed on average from those of all-electron PySCF, whose whole core relaxes, by 0.03 eV for O (2%; 8 molecules; 0.05 eV in the final-state part alone), 0.29 eV for S (6%; 6 molecules; 0.05 eV in the final-state part alone), 0.05 eV for C (1%; 10 molecules; 0.03 eV in the final-state part alone) and 0.17 eV for Mo (3%; 4 molecules; 0.04 eV in the final-state part alone). In tests on Al, Cu or Ru, a line moved by 0.02 eV on average and 0.07 at most with the holes twice as far apart, at the same coverage (6 holes, in PBEsol); by 0.01 eV on average and 0.02 at most with a finer k-mesh (6 holes, in PBEsol); by 0.04 eV on average and 0.14 at most with a cutoff of 600 eV and exact projectors (6 holes, in r²SCAN). At the top of a tall species the holes' distance moved one by 0.11 eV. No thicker slab of a metal was tested. No shift of a surface species from a free molecule was checked against measurements, and such a one also has the error of the face's vacuum level. The lines are for this coverage, and include the field of the species in the other cells. In three PBEsol tests outside metals, a quarter of the coverage moved a line by 0.14 to 0.37 eV, or 14 to 27% of the species' change to the vacuum level. A line also depends on its structure: bonds 0.02 Å shorter moved one molecule's Hf 4f by 0.22 eV.", "substrate": {"about": "Its own lines are of a hole in a supercell of 64 atoms of the bulk crystal, at the slab's calculated lattice. The scales' crystals have lattices of their own, so even a pure metal's line can differ a little from the one that sets its scale.", "binding_energy_eV": {"Mo 3d5/2": {"r²SCAN": 227.9, "RPBE": 227.9, "PBEsol": 227.9}}, "clean_face's_work_function_eV": {"r²SCAN": 5.09, "RPBE": 4.9, "PBEsol": 5.16}, "work_function_with_the_species_in_r²SCAN_eV": 4.2}, "lines": [{"line": "O 1s", "atom": "O1", "which_is": "O in CH3O3S, bonded to S, and to 2 Mo of the surface", "atoms_like_it_with_itself": 1, "bond_lengths_ang": {"S": [1.52], "surface Mo": [2.24, 2.34]}, "height_over_the_clean_face's_outermost_heavy_atom_ang": 0.8, "binding_energy_eV": {"r²SCAN": 532.57, "RPBE": 532.47, "PBEsol": 532.62}, "shifts": [{"from": "free MeSO3H's O bonded to S", "eV": {"r²SCAN": -0.77, "RPBE": -0.95, "PBEsol": -0.74}, "initial-state_part_in_r²SCAN_eV": 2.23, "final-state_part_in_r²SCAN_eV": -3.0}], "in_r²SCAN": {"bader_charge_without_and_with_the_hole_e": [-1.34, -0.81], "species'_gain_of_bader_electrons_with_the_hole": 0.35, "correction_for_the_hole's_images_already_included_eV": -0.04}}, {"line": "S 2p3/2", "atom": "S2", "which_is": "S in CH3O3S, bonded to 3 O and C", "atoms_like_it_with_itself": 1, "bond_lengths_ang": {"O": [1.44, 1.49, 1.52], "C": [1.75]}, "height_over_the_clean_face's_outermost_heavy_atom_ang": 1.7, "binding_energy_eV": {"r²SCAN": 168.7, "RPBE": 168.39, "PBEsol": 168.3}, "shifts": [{"from": "free MeSO3H's S bonded to 3 O and C", "eV": {"r²SCAN": -1.07, "RPBE": -1.23, "PBEsol": -1.09}, "initial-state_part_in_r²SCAN_eV": 1.46, "final-state_part_in_r²SCAN_eV": -2.53}], "in_r²SCAN": {"bader_charge_without_and_with_the_hole_e": [3.14, 2.23], "species'_gain_of_bader_electrons_with_the_hole": 0.46, "correction_for_the_hole's_images_already_included_eV": -0.06}}, {"line": "C 1s", "atom": "C3", "which_is": "C in CH3O3S, bonded to 3 H and S", "atoms_like_it_with_itself": 1, "bond_lengths_ang": {"H": [1.09, 1.09, 1.09], "S": [1.75]}, "height_over_the_clean_face's_outermost_heavy_atom_ang": 2.8, "doubt": "With a hole in every cell the work function is under 2 eV, so the species probably draws too many electrons. In one such test, putting the holes twice as far apart cut those by 30%, and the line by 0.11 eV.", "binding_energy_eV": {"r²SCAN": 286.2, "RPBE": 286.19, "PBEsol": 286.13}, "shifts": [{"from": "free MeSO3H's C bonded to 3 H and S", "eV": {"r²SCAN": -0.83, "RPBE": -0.92, "PBEsol": -0.82}, "initial-state_part_in_r²SCAN_eV": 0.95, "final-state_part_in_r²SCAN_eV": -1.78}], "in_r²SCAN": {"bader_charge_without_and_with_the_hole_e": [-0.15, -1.18], "species'_gain_of_bader_electrons_with_the_hole": 0.34, "correction_for_the_hole's_images_already_included_eV": -0.2}}, {"line": "O 1s", "atom": "O4", "which_is": "O in CH3O3S, bonded to S, and to Mo of the surface", "atoms_like_it_with_itself": 1, "bond_lengths_ang": {"S": [1.49], "surface Mo": [2.31]}, "height_over_the_clean_face's_outermost_heavy_atom_ang": 1.0, "binding_energy_eV": {"r²SCAN": 532.46, "RPBE": 532.35, "PBEsol": 532.48}, "shifts": [{"from": "free MeSO3H's O bonded to S", "eV": {"r²SCAN": -0.88, "RPBE": -1.07, "PBEsol": -0.88}, "initial-state_part_in_r²SCAN_eV": 1.91, "final-state_part_in_r²SCAN_eV": -2.79}], "in_r²SCAN": {"bader_charge_without_and_with_the_hole_e": [-1.34, -0.8], "species'_gain_of_bader_electrons_with_the_hole": 0.33, "correction_for_the_hole's_images_already_included_eV": -0.05}}, {"line": "O 1s", "atom": "O5", "which_is": "O in CH3O3S, bonded to S", "atoms_like_it_with_itself": 1, "bond_lengths_ang": {"S": [1.44]}, "hydrogen_bonds": ["accepted from O, 1.94 Å from the H"], "height_over_the_clean_face's_outermost_heavy_atom_ang": 2.4, "binding_energy_eV": {"r²SCAN": 532.5, "RPBE": 532.41, "PBEsol": 532.5}, "shifts": [{"from": "free MeSO3H's O bonded to S", "eV": {"r²SCAN": -0.85, "RPBE": -1.02, "PBEsol": -0.86}, "initial-state_part_in_r²SCAN_eV": 1.38, "final-state_part_in_r²SCAN_eV": -2.23}], "in_r²SCAN": {"bader_charge_without_and_with_the_hole_e": [-1.32, -0.76], "species'_gain_of_bader_electrons_with_the_hole": 0.35, "correction_for_the_hole's_images_already_included_eV": -0.11}}, {"line": "Mo 3d5/2", "atom": "Mo6", "which_is": "surface Mo bonded to O and 10 Mo, and to O of the species", "atoms_like_it_with_itself": 2, "bond_lengths_ang": {"O": [2.1], "Mo": "2.61 to 3.21", "species O": [2.31]}, "height_over_the_clean_face's_outermost_heavy_atom_ang": -1.2, "binding_energy_eV": {"r²SCAN": 228.06, "RPBE": 228.02, "PBEsol": 228.03}, "shifts": [{"from": "the substrate's own line", "eV": {"r²SCAN": 0.17, "RPBE": 0.13, "PBEsol": 0.13}, "initial-state_part_in_r²SCAN_eV": 0.32, "final-state_part_in_r²SCAN_eV": -0.15}], "in_r²SCAN": {"bader_charge_without_and_with_the_hole_e": [0.49, 0.05], "range_of_the_like_atoms'_initial-state_shifts_from_this_one_eV": [0.0, 0.1], "correction_for_the_hole's_images_already_included_eV": 0.0}}, {"line": "O 1s", "atom": "O7", "which_is": "surface O bonded to H and 3 Mo", "atoms_like_it_with_itself": 1, "bond_lengths_ang": {"H": [0.98], "Mo": [2.11, 2.16, 2.2]}, "hydrogen_bonds": ["donated to O, 1.94 Å from the H"], "height_over_the_clean_face's_outermost_heavy_atom_ang": 0.2, "binding_energy_eV": {"r²SCAN": 532.15, "RPBE": 532.13, "PBEsol": 532.3}, "in_r²SCAN": {"bader_charge_without_and_with_the_hole_e": [-1.3, -0.89], "correction_for_the_hole's_images_already_included_eV": -0.01}}, {"line": "Mo 3d5/2", "atom": "Mo8", "which_is": "surface Mo bonded to 2 O and 10 Mo, and to O of the species", "atoms_like_it_with_itself": 1, "bond_lengths_ang": {"O": [2.04, 2.07], "Mo": "2.58 to 3.21", "species O": [2.34]}, "height_over_the_clean_face's_outermost_heavy_atom_ang": -1.1, "binding_energy_eV": {"r²SCAN": 228.4, "RPBE": 228.35, "PBEsol": 228.35}, "shifts": [{"from": "the substrate's own line", "eV": {"r²SCAN": 0.5, "RPBE": 0.45, "PBEsol": 0.45}, "initial-state_part_in_r²SCAN_eV": 0.58, "final-state_part_in_r²SCAN_eV": -0.08}], "in_r²SCAN": {"bader_charge_without_and_with_the_hole_e": [0.75, 0.29], "correction_for_the_hole's_images_already_included_eV": 0.0}}], "agreement_of_the_functionals": {"shifts_whose_sign_they_agree_on": 7, "shifts_whose_sign_they_disagree_on": 0, "their_mean_span": "0.13 eV, or 18% of the shifts' mean size"}, "clean_face's_top_atoms'_binding_energies_in_r²SCAN_eV": ["O bonded to 3 Mo, 0.0 Å deep: 530.12", "Mo bonded to 2 O and 10 Mo, 1.1 Å deep: 228.29", "Mo bonded to O and 10 Mo, 1.2 Å deep: 228.05", "Mo bonded to 14 Mo, 3.4 Å deep: 228.01"], "structure": {"about": "In Å, with z along the outward normal. The atoms with lines are numbered, and the rest of the species and the slab's nearest atoms follow.", "cell_ang": [[10.891, 0.0, 0.0], [-3.63, 10.268, 0.0], [0.0, 0.0, 22.0]], "atoms": ["O1 0.00 0.00 0.00", "S2 -0.08 1.19 0.94", "C3 -1.37 0.80 2.05", "O4 -0.53 2.38 0.17", "O5 1.17 1.36 1.65", "Mo6 0.35 2.55 -1.96", "O7 2.75 0.81 -0.59", "Mo8 -1.36 -0.16 -1.90", "H -2.27 0.64 1.45", "H -1.49 1.64 2.72", "H -1.09 -0.10 2.59", "H 2.56 0.95 0.36", "O -2.80 0.76 -0.79", "O -1.90 -1.83 -0.80", "O 1.87 3.39 -0.79", "Mo 4.12 -0.15 -1.89", "Mo 3.21 2.44 -1.93", "Mo 1.22 -0.10 -1.88", "Mo -2.25 2.43 -1.89", "Mo 1.37 3.76 -4.14", "Mo -0.46 1.18 -4.14", "Mo -2.28 -1.40 -4.13", "Mo -0.55 5.12 -1.98", "O 3.58 -1.77 -0.76", "Mo -0.45 -2.74 -1.92", "Mo -4.22 -0.03 -1.98", "Mo -1.37 3.75 -4.17", "Mo 2.29 4.99 -1.93", "Mo -3.30 -2.61 -2.00", "Mo 0.44 -1.38 -4.15", "Mo 2.26 1.19 -4.08", "Mo -3.17 1.17 -4.12", "O -3.67 3.36 -0.77"]}, "run_times": ["the ground state of a slab in VASP, in PBEsol and then RPBE and then r²SCAN (81 atoms): 2,580 s on 16 vCPUs (Intel Xeon).", "a core hole of a slab in VASP, in PBEsol and then RPBE and then r²SCAN, 8 runs (81 atoms): 2,399 to 3,861 s each on 16 vCPUs (AMD EPYC)."]}